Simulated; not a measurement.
{"formula": "CsGd2F7", "space_group": "Cmmm", "property": "electric field gradients and quadrupole couplings", "method": {"name": "r²SCAN", "program": "dft", "known_error": "In our tests on 74 crystals, none a known magnet or with a U, 83 quadrupole couplings lay typically 10% from the measured ones, but small ones can be far off, and in four salts with nearly degenerate d orbitals Fe's Mössbauer splittings were mostly 1.6 to 3 times too large."}, "notes": ["The gradients are for atoms at rest. Vzz is the tensor's principal value of largest size. A coupling is the size of eQVzz/h, for the isotope's tabulated quadrupole moment Q (Stone, IAEA, INDC(NDS)-0833, 2021). A site's number counts its element's sites in the structure's order.", "Spin–orbit coupling is left out, which can move the gradients at and beside Gd. In our tests it moved some heavy elements' by next to nothing, and Bi's in Bi₂Se₃ by over half.", "The gradient at Gd is less sure than the known error says: in our tests on three metals, Gd's was 0.4 to 1.6 times the measured one.", "The gradients are those of the magnetic state, whose order, uneven filling of the orbitals or slight distortion can give a site a gradient or an asymmetry that the structure's symmetry forbids. Where it makes a site's atoms differ, the largest is given. An NQR line leaves out the hyperfine field of that order, which would split it.", "The remaining notes are on the crystal's structure and ground state.", "The gap of a halide in r²SCAN is typically 25 to 35% too narrow, by our tests.", "r²SCAN can choose the wrong magnetic order, or give one to a crystal that really has none."], "caution": "Some of these results are doubtful; see the notes after them.", "values": {"sites": {"Cs": {"Vzz_1e21_V_per_m2": -8.77, "asymmetry": 0.75, "Vzz_axis": "along c", "isotope": "133Cs", "quadrupole_coupling_size_MHz": 0.728, "highest_NQR_line_MHz": 0.147}, "Gd": {"Vzz_1e21_V_per_m2": 6.77, "asymmetry": 0.41, "isotope": "155Gd", "quadrupole_coupling_size_MHz": 208, "highest_NQR_line_MHz": 107}, "F1": {"Vzz_1e21_V_per_m2": -4.19, "asymmetry": 0.92}, "F2": {"Vzz_1e21_V_per_m2": 2.9, "asymmetry": 0.14}, "F3": {"Vzz_1e21_V_per_m2": 1.79, "asymmetry": 0.99}}}, "structure": {"cell": {"a": 7.139, "b": 11.686, "c": 4.47}, "sites": [["Cs", "2a", 0, 0, 0], ["Gd", "4j", 0, 0.3077, 0.5], ["F", "2c", 0.5, 0, 0.5], ["F", "4i", 0, 0.2949, 0], ["F", "8q", 0.1889, 0.1475, 0.5]], "relaxed_in": "r²SCAN", "starting_structure": "a calculated one, made by putting other elements into a structure from the Materials Project or the Crystallography Open Database and relaxing it with the learned potential PET-OMat"}, "ground_state": {"method": "r²SCAN", "program": "dft", "energy_above_hull_meV_per_atom": 27, "magnetic_order": "antiferromagnetic", "kind_of_order_is_decided_in_this_method": false}, "notes_on_the_results": {"notes": ["Where the asymmetry is near 1, Vzz's sign and axis say little.", "The remaining notes are on the crystal's structure and ground state.", "The magnetic order is undecided, since the lowest states are too close to rank with confidence.", "The gap depends on the order: in r²SCAN and on the same k-points, another state, with a net moment of 14.0 μB per formula unit, has a gap that is 0.11 eV narrower."]}, "run_times": {"this_property": ["r²SCAN single point with electric field gradients (20 atoms, 128 k-points, spin-polarised): 23 s on 16 vCPUs (AMD EPYC)."]}}